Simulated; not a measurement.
{"formula": "LiMgPO4", "space_group": "Pnma", "property": "relaxed structure and ground state", "method": {"name": "LDA", "program": "dft", "in_general": "The crystal is relaxed with density functional theory in a plane-wave PAW code, using LDA, the local density approximation, with spin. DFT starts from a learned potential's guess (PET-MAD or PET-OMat) where that lies near the starting structure, and from the starting structure too where the guess goes far. A few collinear magnetic orders are tried wherever a moment survives, and the relaxation keeps the starting symmetry unless such an order lowers it. All this is at 0 K, for perfectly ordered crystals, without zero-point energy, spin–orbit coupling, a Hubbard U or long-range dispersion forces.", "caveats": ["Its PAW files were made for PBE, and in tests two programs' LDA formation energies typically differed by 0.01 eV per atom, and by 0.02 in oxides."]}, "structure": {"cell": {"a": 10.001, "b": 5.807, "c": 4.619}, "sites": [["Li", "4a", 0, 0, 0], ["Mg", "4c", 0.2235, 0.25, 0.4826], ["P", "4c", 0.4067, 0.25, 0.9174], ["O", "4c", 0.0497, 0.25, 0.7038], ["O", "4c", 0.4012, 0.25, 0.2467], ["O", "8d", 0.1658, 0.5412, 0.278]], "relaxed_in": "LDA", "starting_structure": "a measured one from the Crystallography Open Database", "before_relaxation": {"space_group": "Pnma", "cell": {"a": 10.147, "b": 5.909, "c": 4.692}, "sites": [["Li", "4a", 0, 0, 0], ["Mg", "4c", 0.2217, 0.25, 0.482], ["P", "4c", 0.4048, 0.25, 0.9169], ["O", "4c", 0.0463, 0.25, 0.6986], ["O", "4c", 0.3983, 0.25, 0.241], ["O", "8d", 0.1664, 0.5442, 0.2804]]}}, "values": {"volume_Å3_per_atom": 9.58, "density_g_per_cm3": 3.13, "formation_energy_eV_per_atom": -2.879, "band_gap_eV": 5.8, "least_direct_gap_eV": 5.8, "magnetic_order": "none"}, "measured": ["Measured at an unlisted temperature: a = 10.147 Å, b = 5.909 Å and c = 4.692 Å (Journal of Crystallographic and Spectroscopic Research 12, 99, 1982; COD 1530053). The relaxed volume is 4.7% smaller. In the measured cell, the relaxed fractional coordinates put every atom within 0.05 Å of its measured place."], "notes_on_the_results": {"notes": ["Relaxed LiMgPO₄: space group Pnma, 28 atoms in the primitive cell, 9.58 Å³ per atom, 3.13 g/cm³", "Neighbours: Li has 6 O (2 at 2.06 and 4 at 2.11 Å) [LiO₆ octahedron, angles 73 to 107°]. Mg has 6 O (3 at 2.02, 1 at 2.08 and 2 at 2.14 Å) [MgO₆ octahedron, angles 69 to 114°]. P has 4 O (1 at 1.52, 1 at 1.54 and 2 at 1.55 Å). O1 has 1 P at 1.54 Å, 1 Mg at 2.02 Å and 2 Li at 2.06 Å. O2 has 1 P at 1.52 Å, 1 Mg at 2.08 Å and 2 Li at 2.11 Å. O3 has 1 P at 1.55 Å, 2 Mg at 2.02 and 2.14 Å and 1 Li at 2.11 Å. The shortest Li–Li distance is 2.90 Å, Li–Mg 3.12 Å and Mg–Mg 3.75 Å.", "Formation energy: −2.879 eV per atom, from bcc Li (space group Im-3m), hcp Mg (space group P6_3/mmc), black P (space group Cmce; measured enthalpies start from red P or else from white P, which lies higher) and O₂ molecules.", "Magnetism: no moments survive from a start with parallel spins.", "Band gap (LDA): 5.80 eV, direct, at Γ."]}, "run_times": {"this_calculation": ["The learned potential PET-MAD, first guess at the structure, which DFT may not use (28 atoms): 13 s on 4 vCPUs (AMD EPYC).", "LDA single point, 2 runs (28 atoms): 27 s (144 k-points) and 47 s (36 k-points, spin-polarised) on 4 vCPUs (Intel Xeon).", "LDA relaxation (28 atoms, 36 k-points, 6 steps): 8 s on 4 vCPUs (AMD EPYC).", "LDA single point with band energies (28 atoms, 36 k-points, bands at 72 k-points): 8 s on 16 vCPUs (AMD EPYC).", "LDA single point with band energies (28 atoms, 36 k-points, bands at 4 k-points): 20 s on 4 vCPUs (Intel Xeon).", "Together these used 9.8 vCPU-minutes."]}}